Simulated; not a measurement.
{"material": "Sc on InAs(001)", "family": "semiconductors under one contact", "design": {"semiconductor": "InAs", "face": "(001)", "contact": "Sc"}, "name": "Sc on InAs(001)", "semiconductor": "InAs", "semiconductor_face": "(001)", "contact": "Sc", "contact_structure": "hcp", "contact_space_group": "P6_3/mmc", "spin": "none, so any magnetic order is left out", "terminating_element": null, "segregated_element": null, "method": "Periodic cells of alternating semiconductor and contact, each with two interfaces and its own orientation of the contact, which takes the strain. The learned potential PET-MAD chose each cell's endings and arrangement. Our DFT code then relaxed all but the semiconductor's middle in r²SCAN (PAW, 480 eV). A barrier joins r²SCAN's Fermi level to the bulk's HSE06 band edges through the electrostatic potential in that middle, with spin–orbit coupling in the valence edge. It and the interface energy are means of the cell's two interfaces. The interface energy is against the bulk semiconductor and the strained contact, whose strain energy is the learned potential's, at the chemical potentials given, which are in the middle of any range that is left free, and against the pure element for any added atoms. That with no reservoir has each cell at the potentials that favour it least, of those that the two crystals allow. A relaxation has settled once its forces are under 0.12 eV/Å and the next step promises under 0.03 eV, or once they are under 0.35 eV/Å and two steps have gained under 0.03 eV.", "check_against_measurements": {"summary": "The calculated electron barriers were compared with 84 published values, for cleanly laid metals and a few silicides on 16 semiconductors, and their difference between two semiconductors under one contact was 0.42 eV off (root mean square), or 0.38 eV without two partly finished cases. Diamond, SiC, GaN and ZnO were then set aside, as their barriers had been 0.6 to 1.2 eV off in separate checks of changing the contact, and on the other eleven it was 0.30 eV off, against 0.58 eV for predicting none, with barriers that were 0.16 eV too low on average, and nearly 0.4 eV on ZnS, ZnTe and CdTe. The difference between two contacts on one III–V crystal was worse than predicting none, and so was that between two nitrides or other such compounds on Si or Ge. On Ge, counting a later comparison, six of the seven contacts that were calculated under 0.35 eV measure 0.49 to 0.60. The ordered alloys, InAs, GaSb, AlSb, AlP, BP, BAs, BeTe, CdSe, the polar faces of CdS, compound contacts on any of these but Si and Ge, hole barriers, interface energies and the effect of changing the face are unchecked.", "properties": {"electron barrier": {"bar": "missed, with an error in a change of 0.42 eV, against a bar of 0.40 and 1.50 for predicting no change, once two partly finished cases are counted", "least_change_taken_as_resolved": "0.45 eV"}}, "failed": {"a barrier's change between two contacts on one III–V crystal": "an error in a change of 0.22 eV, against a bar of 0.40 and 0.17 for predicting no change", "a barrier's change between two nitrides or other such compounds on Si or Ge": "an error in a change of 0.36 eV, against a bar of 0.40 and 0.26 for predicting no change"}}, "notes": ["arsenic's chemical potential is against its layers as r²SCAN relaxed them, which lie much further apart than in grey arsenic", "every interface is clean and at 0 K; the search lets the outer 3 to 4 Å of each crystal mix, which for a reactive metal can take up most or all of the contact, as that may be only 11 Å thick", "the search is short and can miss the lowest arrangement, and the barriers have no image lowering or band bending", "the k-mesh is shifted to leave out the zone's centre, so states at a band's very edge aren't sampled; a negative barrier means that the Fermi level lies in the band, and its size is rough", "VASP supplied the band edges' small steps from the k-mesh to the true extrema, and the spin–orbit shift"], "caution": "Some of these results are doubtful; see the notes after them.", "electron_barrier_eV": -0.68, "hole_barrier_eV": 0.93, "hse06_band_gap_eV": 0.25, "interface_energy_J_per_m2": -2.67, "interface_energy_with_no_reservoir_J_per_m2": -2.44, "values_are": "means over the cells", "cells_without_a_result": 0, "barrier_standard_error_eV": 0.13, "barrier_standard_error_is": "from the difference between a cell's two interfaces", "chemical_potentials_against_the_elements_eV": {"In": -0.39, "As": -0.39, "Sc": 0.0}, "cells": [{"contact_face": "(0001)", "contact_strains_percent": [5.9, 1.9], "area_angstrom2": 93.3, "formula": "As46In39Sc64", "electron_barrier_eV": -0.81, "hole_barrier_eV": 1.06, "interface_energy_J_per_m2": -2.76, "rough_electron_barriers_at_the_semiconductors_upper_and_lower_faces_from_the_field_in_its_middle_eV": [-0.96, -0.65], "depth_of_the_deepest_atom_whose_bonding_differs_from_the_bulks_angstrom": 4.5, "k_mesh": [4, 2, 1], "largest_force_eV_per_angstrom": 0.054, "relaxation_settled": true, "thickest_mixed_layer_angstrom": 5.7, "contact_atoms": 64, "contact_atoms_over_3.6_angstrom_from_the_semiconductors": 22, "structure_from_the_learned_potential": {"lattice_angstrom": [[4.319, 4.319, 0.0], [-12.957, 8.638, 0.0], [5.091, -2.287, 41.574]], "species": ["Sc", "Sc", "Sc", "Sc", "Sc", "Sc", "Sc", "Sc", "Sc", "As", "As", "As", "As", "In", "As", "Sc", "Sc", "Sc", "Sc", "Sc", "Sc", "As", "As", "Sc", "As", "Sc", "Sc", "As", "As", "In", "In", "In", "In", "Sc", "In", "In", "In", "In", "As", "As", "As", "As", "As", "In", "In", "In", "In", "In", "As", "As", "As", "As", "As", "In", "In", "In", "In", "In", "As", "As", "As", "As", "As", "In", "In", "In", "In", "In", "As", "As", "As", "As", "As", "In", "In", "In", "In", "In", "As", "As", "As", "As", "As", "In", "In", "In", "In", "In", "As", "As", "As", "As", "As", "In", "In", "In", "In", "Sc", "Sc", "Sc", "Sc", "Sc", "In", "Sc", "Sc", "Sc", "As", "Sc", "Sc", "As", "As", "As", "Sc", "Sc", "Sc", "Sc", "Sc", "Sc", "Sc", "Sc", "As", "As", "Sc", "Sc", "Sc", "Sc", "Sc", "Sc", "Sc", "Sc", "Sc", "Sc", "Sc", "Sc", "Sc", "Sc", "Sc", "Sc", "Sc", "Sc", "Sc", "Sc", "Sc", "Sc", "Sc", "Sc", "Sc", "Sc", "Sc"], "cartesian_positions_angstrom": [[-6.379, 11.566, -16.469], [-7.298, 8.114, -16.415], [-0.205, 0.741, -16.29], [-4.298, 9.148, -16.281], [0.509, 4.212, -16.198], [-5.18, 5.713, -16.087], [-1.842, 6.514, -15.967], [-2.79, 3.279, -15.902], [-9.969, 10.487, -15.928], [2.374, 4.26, -14.341], [-5.064, 3.734, -14.202], [-5.351, 7.665, -14.135], [-11.452, 8.544, -14.104], [-8.65, 8.138, -13.965], [-1.37, 4.355, -13.73], [0.457, 2.344, -13.635], [-6.416, 10.22, -13.679], [-3.079, 9.124, -13.212], [0.734, 6.069, -12.992], [-3.736, 5.481, -12.775], [3.61, 3.608, -12.078], [-8.838, 6.493, -11.767], [-8.07, 10.015, -11.645], [-6.358, 7.903, -11.396], [1.206, 2.253, -11.163], [-1.083, 3.613, -11.057], [-10.333, 8.649, -11.249], [-3.637, 7.514, -10.97], [-3.755, 3.459, -10.783], [-6.046, 5.04, -10.569], [1.76, 5.091, -10.268], [-2.706, 5.61, -9.304], [-12.642, 8.493, -8.999], [2.161, 2.309, -8.668], [-8.691, 8.499, -8.628], [-5.354, 8.647, -8.541], [-0.224, 4.539, -8.254], [-5.469, 4.396, -7.927], [-0.006, 2.091, -7.061], [-8.671, 6.377, -6.99], [-8.654, 10.804, -7.015], [0.013, 6.632, -6.779], [-4.235, 6.617, -7.027], [-6.478, 10.797, -5.344], [-2.16, 6.478, -5.344], [-6.478, 6.478, -5.344], [2.16, 2.16, -5.344], [-2.16, 2.16, -5.344], [-10.797, 8.638, -3.818], [-6.478, 4.319, -3.818], [-6.478, 8.638, -3.818], [2.16, 4.319, -3.818], [-2.16, 4.319, -3.818], [-4.319, 8.638, -2.29], [0.0, 4.319, -2.29], [-4.319, 4.319, -2.29], [-8.638, 8.638, -2.29], [0.0, 0.0, -2.29], [-8.638, 6.478, -0.764], [0.0, 6.478, -0.764], [-4.319, 6.478, -0.764], [-8.638, 10.797, -0.764], [0.0, 2.16, -0.764], [-2.16, 6.478, 0.764], [2.16, 2.16, 0.764], [-2.16, 2.16, 0.764], [-6.478, 6.478, 0.764], [-6.478, 10.797, 0.764], [-6.478, 4.319, 2.29], [2.16, 4.319, 2.29], [-2.16, 4.319, 2.29], [-6.478, 8.638, 2.29], [-10.797, 8.638, 2.29], [0.0, 4.319, 3.818], [-8.638, 8.638, 3.818], [0.0, 0.0, 3.818], [-4.319, 4.319, 3.818], [-4.319, 8.638, 3.818], [0.0, 6.478, 5.344], [-8.638, 10.797, 5.344], [0.0, 2.16, 5.344], [-4.319, 6.478, 5.344], [-8.638, 6.478, 5.344], [2.163, 2.073, 6.76], [-6.471, 6.445, 6.904], [-6.479, 10.753, 6.827], [-2.174, 2.287, 6.81], [-2.168, 6.487, 6.879], [2.219, 4.319, 8.247], [-10.61, 8.622, 8.437], [-6.362, 8.645, 8.479], [-6.29, 4.276, 8.604], [-2.547, 4.337, 8.623], [-0.021, 3.966, 9.649], [0.074, 0.288, 9.804], [-4.186, 8.716, 10.174], [-8.36, 7.956, 10.175], [-10.411, 10.763, 10.292], [-1.799, 6.436, 10.342], [-2.468, 2.086, 10.392], [-6.72, 10.685, 10.428], [-4.792, 5.01, 10.84], [-5.878, 7.6, 12.338], [0.07, 3.79, 12.451], [-8.635, 12.854, 12.614], [-8.688, 9.303, 12.7], [-2.7, 5.162, 12.588], [-8.415, 6.056, 12.714], [-0.041, 6.934, 12.937], [2.226, 2.328, 13.117], [-1.728, 1.914, 13.144], [-6.676, 11.129, 13.227], [-3.188, 7.541, 13.789], [-5.306, 5.348, 14.543], [-6.344, 8.857, 14.985], [-1.786, 4.32, 14.992], [1.577, 4.833, 15.151], [0.426, 1.778, 15.164], [-8.798, 11.173, 15.269], [-9.696, 7.89, 15.326], [-7.953, 5.533, 15.426], [-0.75, 7.042, 15.532], [-3.886, 4.302, 17.531], [-0.453, 5.313, 17.731], [-6.37, 6.736, 17.502], [-2.976, 7.639, 17.196], [-8.475, 9.315, 17.839], [-5.278, 10.155, 17.74], [2.016, 3.003, 17.805], [-11.866, 8.337, 17.806], [-1.358, 2.068, 17.8], [-2.459, 5.806, 20.115], [-3.345, 2.438, 20.215], [-4.833, 8.16, 20.106], [-5.854, 4.79, 20.057], [-7.209, 10.624, 20.403], [-8.182, 7.245, 20.256], [3.38, 4.38, 20.386], [-10.562, 9.669, 20.397], [0.019, 3.388, 20.347], [-3.817, 4.402, 22.645], [-0.448, 5.365, 22.717], [-6.182, 6.821, 22.724], [-2.904, 7.787, 22.756], [-8.694, 9.151, 22.895], [-5.259, 10.09, 22.809], [1.942, 2.937, 22.987], [-12.002, 8.249, 22.969], [-1.446, 1.991, 22.886]]}, "structure_relaxed_in_r2scan": {"lattice_angstrom": [[4.319, 4.319, 0.0], [-12.957, 8.638, 0.0], [5.049, -2.351, 41.502]], "species": ["Sc", "Sc", "Sc", "Sc", "Sc", "Sc", "Sc", "Sc", "Sc", "As", "As", "As", "As", "In", "As", "Sc", "Sc", "Sc", "Sc", "Sc", "Sc", "As", "As", "Sc", "As", "Sc", "Sc", "As", "As", "In", "In", "In", "In", "Sc", "In", "In", "In", "In", "As", "As", "As", "As", "As", "In", "In", "In", "In", "In", "As", "As", "As", "As", "As", "In", "In", "In", "In", "In", "As", "As", "As", "As", "As", "In", "In", "In", "In", "In", "As", "As", "As", "As", "As", "In", "In", "In", "In", "In", "As", "As", "As", "As", "As", "In", "In", "In", "In", "In", "As", "As", "As", "As", "As", "In", "In", "In", "In", "Sc", "Sc", "Sc", "Sc", "Sc", "In", "Sc", "Sc", "Sc", "As", "Sc", "Sc", "As", "As", "As", "Sc", "Sc", "Sc", "Sc", "Sc", "Sc", "Sc", "Sc", "As", "As", "Sc", "Sc", "Sc", "Sc", "Sc", "Sc", "Sc", "Sc", "Sc", "Sc", "Sc", "Sc", "Sc", "Sc", "Sc", "Sc", "Sc", "Sc", "Sc", "Sc", "Sc", "Sc", "Sc", "Sc", "Sc", "Sc", "Sc"], "cartesian_positions_angstrom": [[-6.384, 11.567, -16.504], [-7.252, 8.206, -16.503], [-0.208, 0.785, -16.265], [-4.308, 9.18, -16.269], [0.493, 4.247, -16.192], [-5.176, 5.759, -16.058], [-1.849, 6.6, -15.988], [-2.838, 3.355, -15.904], [-9.983, 10.452, -15.862], [2.359, 4.25, -14.326], [-5.069, 3.781, -14.178], [-5.457, 7.717, -14.156], [-11.43, 8.594, -14.142], [-8.634, 7.819, -14.146], [-1.391, 4.371, -13.721], [0.47, 2.383, -13.609], [-6.636, 10.228, -13.697], [-3.147, 9.049, -13.222], [0.715, 6.096, -13.029], [-3.737, 5.45, -12.714], [3.704, 3.747, -12.093], [-8.833, 6.504, -11.81], [-7.968, 10.227, -11.417], [-6.447, 7.962, -11.432], [1.086, 2.096, -11.112], [-1.038, 3.66, -11.068], [-10.203, 8.712, -11.346], [-3.733, 7.551, -10.948], [-3.702, 3.451, -10.712], [-6.064, 5.092, -10.597], [1.735, 5.119, -10.326], [-2.573, 5.752, -9.322], [-12.58, 8.398, -9.022], [2.148, 2.246, -8.664], [-8.793, 8.412, -8.62], [-5.369, 8.581, -8.545], [-0.13, 4.471, -8.252], [-5.294, 4.282, -8.062], [0.002, 2.055, -6.992], [-8.675, 6.309, -6.944], [-8.667, 10.75, -6.981], [0.015, 6.573, -6.747], [-4.25, 6.535, -6.989], [-6.478, 10.797, -5.344], [-2.16, 6.478, -5.344], [-6.478, 6.478, -5.344], [2.16, 2.16, -5.344], [-2.16, 2.16, -5.344], [-10.797, 8.638, -3.818], [-6.478, 4.319, -3.818], [-6.478, 8.638, -3.818], [2.16, 4.319, -3.818], [-2.16, 4.319, -3.818], [-4.319, 8.638, -2.29], [0.0, 4.319, -2.29], [-4.319, 4.319, -2.29], [-8.638, 8.638, -2.29], [0.0, 0.0, -2.29], [-8.638, 6.478, -0.764], [0.0, 6.478, -0.764], [-4.319, 6.478, -0.764], [-8.638, 10.797, -0.764], [0.0, 2.16, -0.764], [-2.16, 6.478, 0.764], [2.16, 2.16, 0.764], [-2.16, 2.16, 0.764], [-6.478, 6.478, 0.764], [-6.478, 10.797, 0.764], [-6.478, 4.319, 2.29], [2.16, 4.319, 2.29], [-2.16, 4.319, 2.29], [-6.478, 8.638, 2.29], [-10.797, 8.638, 2.29], [0.0, 4.319, 3.818], [-8.638, 8.638, 3.818], [0.0, 0.0, 3.818], [-4.319, 4.319, 3.818], [-4.319, 8.638, 3.818], [0.0, 6.478, 5.344], [-8.638, 10.797, 5.344], [0.0, 2.16, 5.344], [-4.319, 6.478, 5.344], [-8.638, 6.478, 5.344], [2.16, 2.085, 6.79], [-6.471, 6.429, 6.924], [-6.482, 10.72, 6.853], [-2.169, 2.337, 6.861], [-2.161, 6.489, 6.922], [2.188, 4.336, 8.22], [-10.578, 8.598, 8.418], [-6.327, 8.606, 8.479], [-6.289, 4.298, 8.594], [-2.576, 4.374, 8.66], [-0.007, 3.935, 9.694], [0.066, 0.153, 9.807], [-4.174, 8.356, 10.232], [-8.364, 7.978, 10.161], [-10.502, 10.734, 10.286], [-1.754, 6.444, 10.336], [-2.378, 2.042, 10.408], [-6.646, 10.676, 10.426], [-4.797, 5.067, 10.852], [-5.948, 7.595, 12.397], [0.124, 3.861, 12.531], [-8.538, 12.924, 12.618], [-8.69, 9.279, 12.67], [-2.677, 5.137, 12.597], [-8.446, 6.021, 12.662], [0.022, 6.999, 12.915], [2.228, 2.257, 13.055], [-1.7, 1.891, 13.171], [-6.695, 11.112, 13.237], [-3.166, 7.556, 13.691], [-5.263, 5.349, 14.537], [-6.352, 8.86, 15.016], [-1.79, 4.343, 15.033], [1.506, 5.035, 15.305], [0.443, 1.917, 15.196], [-8.874, 11.182, 15.271], [-9.64, 7.861, 15.339], [-7.944, 5.508, 15.385], [-0.71, 7.044, 15.503], [-3.876, 4.298, 17.525], [-0.474, 5.336, 17.804], [-6.401, 6.73, 17.492], [-3.03, 7.606, 17.085], [-8.458, 9.332, 17.843], [-5.294, 10.161, 17.768], [2.063, 3.002, 17.811], [-11.844, 8.359, 17.79], [-1.309, 2.122, 17.837], [-2.493, 5.8, 20.107], [-3.347, 2.446, 20.192], [-4.886, 8.144, 20.062], [-5.9, 4.752, 20.032], [-7.241, 10.618, 20.397], [-8.223, 7.225, 20.256], [3.351, 4.356, 20.382], [-10.606, 9.633, 20.382], [0.018, 3.378, 20.343], [-3.833, 4.395, 22.542], [-0.418, 5.38, 22.609], [-6.176, 6.839, 22.657], [-2.916, 7.798, 22.658], [-8.718, 9.137, 22.819], [-5.269, 10.089, 22.735], [1.935, 2.936, 22.929], [-12.011, 8.263, 22.921], [-1.444, 2.005, 22.815]]}}, {"contact_face": "(10-11)", "contact_strains_percent": [-0.0, -5.5], "area_angstrom2": 56.0, "formula": "As28In24Sc31", "electron_barrier_eV": -0.74, "hole_barrier_eV": 0.99, "interface_energy_J_per_m2": -2.63, "rough_electron_barriers_at_the_semiconductors_upper_and_lower_faces_from_the_field_in_its_middle_eV": [-1.01, -0.46], "depth_of_the_deepest_atom_whose_bonding_differs_from_the_bulks_angstrom": 4.6, "k_mesh": [6, 4, 1], "largest_force_eV_per_angstrom": 0.073, "relaxation_settled": true, "thickest_mixed_layer_angstrom": 6.4, "contact_atoms": 31, "contact_atoms_over_3.6_angstrom_from_the_semiconductors": 6, "structure_from_the_learned_potential": {"lattice_angstrom": [[4.319, 4.319, 0.0], [-8.638, 4.319, 0.0], [-4.907, 1.582, 38.042]], "species": ["Sc", "Sc", "Sc", "Sc", "Sc", "Sc", "As", "As", "In", "As", "Sc", "Sc", "Sc", "Sc", "Sc", "In", "In", "As", "As", "As", "In", "In", "In", "As", "As", "As", "In", "In", "In", "As", "As", "As", "In", "In", "In", "As", "As", "As", "In", "In", "In", "As", "As", "As", "In", "In", "In", "As", "As", "As", "In", "In", "In", "As", "As", "As", "Sc", "In", "Sc", "Sc", "In", "As", "In", "Sc", "Sc", "Sc", "Sc", "Sc", "As", "As", "As", "Sc", "Sc", "Sc", "Sc", "Sc", "Sc", "Sc", "Sc", "Sc", "Sc", "Sc", "Sc"], "cartesian_positions_angstrom": [[1.212, 5.351, -16.457], [-1.542, 6.917, -16.532], [-4.324, 8.38, -16.253], [-3.142, 4.226, -16.371], [-5.924, 5.845, -16.109], [-0.357, 2.729, -15.801], [-3.516, 6.244, -14.668], [-2.696, 2.662, -14.297], [1.913, 3.842, -14.023], [1.112, 1.034, -13.944], [-4.94, 4.163, -13.596], [-1.382, 4.908, -13.508], [-4.003, 7.611, -12.343], [-2.555, 1.736, -11.812], [1.365, 2.333, -11.502], [-1.195, 6.77, -11.232], [-3.477, 4.767, -11.009], [-0.853, 3.77, -11.007], [-6.706, 4.479, -10.047], [2.613, 4.22, -10.107], [0.353, 4.283, -8.578], [-4.31, 4.354, -8.42], [-8.574, 4.286, -8.207], [-4.326, 6.424, -6.804], [0.018, 2.234, -6.899], [-0.0, 6.431, -6.998], [-2.16, 2.16, -5.344], [-2.16, 6.478, -5.344], [2.16, 2.16, -5.344], [-2.16, 4.319, -3.818], [-6.478, 4.319, -3.818], [2.16, 4.319, -3.818], [-4.319, 8.638, -2.29], [0.0, 4.319, -2.29], [-4.319, 4.319, -2.29], [0.0, 2.16, -0.764], [-4.319, 2.16, -0.764], [-4.319, 6.478, -0.764], [-2.16, 6.478, 0.764], [-6.478, 6.478, 0.764], [-2.16, 2.16, 0.764], [-6.478, 4.319, 2.29], [2.16, 4.319, 2.29], [-2.16, 4.319, 2.29], [0.0, 4.319, 3.818], [-4.319, 4.319, 3.818], [0.0, 0.0, 3.818], [-4.319, 2.16, 5.344], [-4.319, 6.478, 5.344], [0.0, 2.16, 5.344], [-6.397, 6.566, 6.818], [-2.275, 2.225, 6.819], [-2.129, 6.453, 6.909], [-6.566, 4.373, 8.411], [-1.956, 4.282, 8.55], [2.042, 4.334, 8.569], [-0.142, 1.687, 8.721], [-4.226, 5.139, 9.826], [0.03, 4.804, 10.322], [-2.775, 7.809, 10.915], [2.85, 4.096, 11.422], [-4.549, 2.915, 11.558], [0.584, 1.992, 11.477], [-4.681, 5.632, 12.77], [-2.218, 2.573, 12.842], [0.68, 3.781, 13.701], [0.15, 0.243, 13.939], [-1.301, 7.07, 14.044], [-2.415, 4.751, 14.527], [-5.876, 6.799, 14.753], [-3.241, 1.537, 15.13], [-0.83, 2.281, 16.312], [-3.707, 3.624, 16.657], [-6.566, 4.975, 16.54], [1.962, 3.888, 16.857], [-0.947, 5.323, 16.874], [-3.756, 6.675, 16.412], [-2.902, 1.775, 19.154], [-5.792, 3.204, 19.234], [-0.021, 0.249, 18.881], [-0.153, 3.414, 19.233], [-3.021, 4.879, 19.369], [-5.88, 6.268, 19.34]]}, "structure_relaxed_in_r2scan": {"lattice_angstrom": [[4.319, 4.319, 0.0], [-8.638, 4.319, 0.0], [-4.973, 1.503, 38.076]], "species": ["Sc", "Sc", "Sc", "Sc", "Sc", "Sc", "As", "As", "In", "As", "Sc", "Sc", "Sc", "Sc", "Sc", "In", "In", "As", "As", "As", "In", "In", "In", "As", "As", "As", "In", "In", "In", "As", "As", "As", "In", "In", "In", "As", "As", "As", "In", "In", "In", "As", "As", "As", "In", "In", "In", "As", "As", "As", "In", "In", "In", "As", "As", "As", "Sc", "In", "Sc", "Sc", "In", "As", "In", "Sc", "Sc", "Sc", "Sc", "Sc", "As", "As", "As", "Sc", "Sc", "Sc", "Sc", "Sc", "Sc", "Sc", "Sc", "Sc", "Sc", "Sc", "Sc"], "cartesian_positions_angstrom": [[1.248, 5.288, -16.452], [-1.496, 6.915, -16.545], [-4.256, 8.352, -16.283], [-3.132, 4.23, -16.386], [-5.898, 5.863, -16.094], [-0.363, 2.709, -15.741], [-3.445, 6.236, -14.623], [-2.728, 2.637, -14.263], [2.007, 3.848, -14.004], [1.058, 1.054, -13.918], [-4.987, 4.166, -13.614], [-1.356, 4.883, -13.488], [-3.959, 7.615, -12.306], [-2.56, 1.762, -11.758], [1.385, 2.356, -11.516], [-1.161, 6.755, -11.228], [-3.524, 4.829, -11.058], [-0.86, 3.788, -11.003], [-6.704, 4.473, -10.043], [2.57, 4.228, -10.032], [0.302, 4.297, -8.585], [-4.279, 4.34, -8.474], [-8.553, 4.275, -8.208], [-4.326, 6.405, -6.798], [0.008, 2.23, -6.877], [-0.011, 6.447, -6.959], [-2.16, 2.16, -5.344], [-2.16, 6.478, -5.344], [2.16, 2.16, -5.344], [-2.16, 4.319, -3.818], [-6.478, 4.319, -3.818], [2.16, 4.319, -3.818], [-4.319, 8.638, -2.29], [0.0, 4.319, -2.29], [-4.319, 4.319, -2.29], [0.0, 2.16, -0.764], [-4.319, 2.16, -0.764], [-4.319, 6.478, -0.764], [-2.16, 6.478, 0.764], [-6.478, 6.478, 0.764], [-2.16, 2.16, 0.764], [-6.478, 4.319, 2.29], [2.16, 4.319, 2.29], [-2.16, 4.319, 2.29], [0.0, 4.319, 3.818], [-4.319, 4.319, 3.818], [0.0, 0.0, 3.818], [-4.319, 2.16, 5.344], [-4.319, 6.478, 5.344], [0.0, 2.16, 5.344], [-6.399, 6.591, 6.847], [-2.279, 2.209, 6.85], [-2.131, 6.46, 6.927], [-6.541, 4.377, 8.409], [-1.952, 4.299, 8.53], [2.033, 4.318, 8.631], [-0.141, 1.676, 8.739], [-4.195, 5.129, 9.834], [0.008, 4.779, 10.387], [-2.809, 7.821, 10.936], [2.821, 4.067, 11.432], [-4.55, 2.944, 11.562], [0.548, 2.007, 11.463], [-4.644, 5.652, 12.8], [-2.218, 2.586, 12.849], [0.671, 3.79, 13.663], [0.186, 0.225, 13.892], [-1.29, 7.063, 14.044], [-2.423, 4.749, 14.535], [-5.933, 6.805, 14.738], [-3.242, 1.546, 15.109], [-0.823, 2.283, 16.307], [-3.704, 3.586, 16.735], [-6.578, 4.983, 16.574], [1.97, 3.93, 16.878], [-0.972, 5.36, 16.866], [-3.758, 6.675, 16.347], [-2.901, 1.752, 19.221], [-5.793, 3.198, 19.318], [-0.022, 0.209, 18.901], [-0.153, 3.367, 19.197], [-3.0, 4.863, 19.345], [-5.891, 6.232, 19.357]]}}, {"contact_face": "(10-10)", "contact_strains_percent": [-3.3, -6.9], "area_angstrom2": 93.3, "formula": "As48In40Sc58", "electron_barrier_eV": -0.61, "hole_barrier_eV": 0.86, "interface_energy_J_per_m2": -2.9, "rough_electron_barriers_at_the_semiconductors_upper_and_lower_faces_from_the_field_in_its_middle_eV": [-0.87, -0.36], "depth_of_the_deepest_atom_whose_bonding_differs_from_the_bulks_angstrom": 4.6, "k_mesh": [4, 4, 1], "largest_force_eV_per_angstrom": 0.072, "relaxation_settled": true, "thickest_mixed_layer_angstrom": 5.8, "contact_atoms": 58, "contact_atoms_over_3.6_angstrom_from_the_semiconductors": 18, "structure_from_the_learned_potential": {"lattice_angstrom": [[4.319, 8.638, 0.0], [-8.638, 4.319, 0.0], [1.346, -1.417, 39.719]], "species": ["Sc", "Sc", "Sc", "Sc", "Sc", "Sc", "As", "Sc", "Sc", "Sc", "As", "As", "As", "As", "Sc", "Sc", "Sc", "Sc", "As", "Sc", "Sc", "Sc", "Sc", "Sc", "In", "As", "Sc", "In", "In", "In", "In", "As", "As", "As", "As", "In", "In", "In", "In", "In", "As", "As", "As", "As", "As", "In", "In", "In", "In", "In", "As", "As", "As", "As", "As", "In", "In", "In", "In", "In", "As", "As", "As", "As", "As", "In", "In", "In", "In", "In", "As", "As", "As", "As", "As", "In", "In", "In", "In", "In", "As", "As", "As", "As", "As", "In", "In", "In", "In", "In", "As", "As", "As", "As", "Sc", "As", "In", "In", "Sc", "In", "Sc", "In", "Sc", "Sc", "In", "As", "Sc", "As", "As", "As", "Sc", "Sc", "Sc", "As", "As", "Sc", "Sc", "Sc", "As", "Sc", "Sc", "Sc", "Sc", "Sc", "Sc", "Sc", "Sc", "Sc", "Sc", "Sc", "Sc", "Sc", "Sc", "Sc", "Sc", "Sc", "Sc", "Sc", "Sc", "Sc", "Sc", "Sc", "Sc", "Sc", "Sc", "Sc"], "cartesian_positions_angstrom": [[-2.138, 10.057, -17.392], [2.763, 7.746, -17.377], [-5.106, 4.491, -17.358], [-0.003, 1.95, -17.268], [0.461, 5.25, -17.083], [-2.861, 6.843, -16.976], [-7.587, 3.796, -16.351], [-5.757, 7.784, -16.167], [-2.519, 3.346, -15.728], [0.386, 8.934, -15.748], [1.704, 6.704, -15.109], [0.062, 3.418, -14.964], [-2.156, 8.667, -14.912], [-4.293, 5.347, -14.914], [-4.349, 10.361, -14.88], [-5.566, 2.762, -14.68], [-1.129, 6.122, -14.396], [-7.058, 5.555, -14.199], [-3.311, 1.843, -13.372], [-4.15, 7.523, -13.403], [1.79, 4.646, -13.367], [2.133, 7.913, -12.663], [-1.162, 3.504, -12.402], [-1.064, 8.946, -12.363], [-3.11, 11.521, -12.376], [0.072, 6.25, -12.016], [-4.473, 4.21, -12.066], [-0.169, 1.01, -11.412], [-6.19, 6.79, -11.389], [-2.588, 6.462, -11.144], [2.225, 5.341, -10.295], [-2.388, 4.027, -10.065], [-6.467, 4.355, -10.063], [2.243, 8.156, -9.944], [-2.125, 8.829, -9.952], [0.071, 4.31, -8.602], [-4.385, 8.673, -8.504], [0.022, 8.54, -8.401], [-4.362, 4.274, -8.285], [4.318, 8.594, -8.262], [-0.0, 10.718, -6.877], [-4.327, 6.521, -6.93], [-4.29, 10.735, -6.833], [0.0, 2.207, -6.928], [-0.027, 6.394, -6.883], [2.16, 6.478, -5.344], [-2.16, 2.16, -5.344], [-2.16, 6.478, -5.344], [-2.16, 10.797, -5.344], [-6.478, 6.478, -5.344], [2.16, 8.638, -3.818], [-2.16, 4.319, -3.818], [-2.16, 8.638, -3.818], [-6.478, 4.319, -3.818], [2.16, 4.319, -3.818], [-4.319, 8.638, -2.29], [0.0, 0.0, -2.29], [0.0, 4.319, -2.29], [0.0, 8.638, -2.29], [-4.319, 4.319, -2.29], [-4.319, 10.797, -0.764], [0.0, 2.16, -0.764], [0.0, 6.478, -0.764], [-4.319, 2.16, -0.764], [-4.319, 6.478, -0.764], [-2.16, 6.478, 0.764], [-2.16, 10.797, 0.764], [-6.478, 6.478, 0.764], [2.16, 6.478, 0.764], [-2.16, 2.16, 0.764], [-2.16, 8.638, 2.29], [-6.478, 4.319, 2.29], [2.16, 4.319, 2.29], [2.16, 8.638, 2.29], [-2.16, 4.319, 2.29], [0.0, 4.319, 3.818], [0.0, 8.638, 3.818], [-4.319, 4.319, 3.818], [-4.319, 8.638, 3.818], [4.319, 8.638, 3.818], [0.0, 6.478, 5.344], [-4.319, 2.16, 5.344], [-4.319, 6.478, 5.344], [-4.319, 10.797, 5.344], [0.0, 2.16, 5.344], [-6.48, 6.476, 6.775], [2.338, 6.436, 6.994], [-2.179, 2.432, 6.864], [-2.259, 6.505, 6.815], [-2.143, 10.576, 6.871], [0.907, 3.714, 8.548], [-6.12, 4.194, 8.301], [2.196, 8.868, 8.327], [-2.212, 8.495, 8.621], [-0.03, 6.162, 8.69], [-2.256, 4.518, 8.75], [-5.473, 9.463, 9.672], [-4.072, 12.531, 9.649], [-6.41, 6.394, 9.959], [0.129, 8.889, 10.082], [-1.333, 2.153, 10.143], [-4.492, 3.406, 10.331], [-2.971, 8.39, 11.345], [-2.195, 4.983, 11.607], [0.782, 6.111, 11.563], [-4.738, 6.162, 12.003], [-4.85, 11.081, 12.066], [0.102, 3.359, 12.145], [-2.215, 11.184, 12.332], [2.559, 9.08, 12.372], [-7.541, 5.192, 12.501], [0.208, 10.194, 12.726], [-6.041, 8.304, 13.144], [-1.25, 7.382, 13.481], [-2.961, 3.754, 14.014], [-3.657, 6.441, 14.476], [1.396, 7.587, 14.408], [-0.375, 4.89, 14.477], [-5.115, 10.415, 14.521], [-2.646, 9.551, 14.534], [-1.141, 1.831, 14.589], [-5.594, 3.913, 14.627], [-5.626, 9.144, 16.622], [-1.237, 7.192, 16.477], [-6.993, 6.39, 16.284], [-2.7, 4.236, 16.646], [-4.135, 12.158, 16.315], [0.203, 10.097, 16.323], [0.143, 4.609, 17.713], [-4.114, 6.742, 17.727], [-1.211, 1.667, 17.753], [-5.64, 3.884, 17.728], [1.628, 7.514, 17.625], [-2.685, 9.641, 17.728], [-6.351, 7.824, 19.465], [-1.942, 5.704, 19.55], [-7.794, 4.945, 19.367], [-3.376, 2.76, 19.32], [-4.896, 10.76, 19.317], [-0.462, 8.576, 19.314], [-0.59, 3.114, 20.724], [-4.847, 5.347, 20.508], [2.353, 8.974, 21.131], [-1.973, 11.055, 20.513], [0.953, 6.161, 20.677], [-3.462, 8.15, 20.654]]}, "structure_relaxed_in_r2scan": {"lattice_angstrom": [[4.319, 8.638, 0.0], [-8.638, 4.319, 0.0], [1.332, -1.44, 39.711]], "species": ["Sc", "Sc", "Sc", "Sc", "Sc", "Sc", "As", "Sc", "Sc", "Sc", "As", "As", "As", "As", "Sc", "Sc", "Sc", "Sc", "As", "Sc", "Sc", "Sc", "Sc", "Sc", "In", "As", "Sc", "In", "In", "In", "In", "As", "As", "As", "As", "In", "In", "In", "In", "In", "As", "As", "As", "As", "As", "In", "In", "In", "In", "In", "As", "As", "As", "As", "As", "In", "In", "In", "In", "In", "As", "As", "As", "As", "As", "In", "In", "In", "In", "In", "As", "As", "As", "As", "As", "In", "In", "In", "In", "In", "As", "As", "As", "As", "As", "In", "In", "In", "In", "In", "As", "As", "As", "As", "Sc", "As", "In", "In", "Sc", "In", "Sc", "In", "Sc", "Sc", "In", "As", "Sc", "As", "As", "As", "Sc", "Sc", "Sc", "As", "As", "Sc", "Sc", "Sc", "As", "Sc", "Sc", "Sc", "Sc", "Sc", "Sc", "Sc", "Sc", "Sc", "Sc", "Sc", "Sc", "Sc", "Sc", "Sc", "Sc", "Sc", "Sc", "Sc", "Sc", "Sc", "Sc", "Sc", "Sc", "Sc", "Sc", "Sc"], "cartesian_positions_angstrom": [[-2.154, 10.071, -17.401], [2.772, 7.76, -17.398], [-5.11, 4.501, -17.33], [-0.011, 1.935, -17.26], [0.479, 5.238, -17.135], [-2.89, 6.882, -17.025], [-7.575, 3.774, -16.323], [-5.748, 7.883, -16.125], [-2.529, 3.3, -15.734], [0.394, 8.946, -15.739], [1.691, 6.699, -15.118], [0.04, 3.432, -14.955], [-2.168, 8.705, -14.933], [-4.195, 5.335, -14.864], [-4.353, 10.388, -14.874], [-5.585, 2.759, -14.657], [-1.157, 6.123, -14.438], [-6.916, 5.639, -14.258], [-3.308, 1.834, -13.34], [-4.15, 7.558, -13.392], [1.765, 4.632, -13.351], [2.099, 7.88, -12.663], [-1.187, 3.554, -12.398], [-1.101, 8.923, -12.397], [-3.142, 11.546, -12.364], [0.012, 6.248, -12.048], [-4.486, 4.187, -11.999], [-0.196, 1.04, -11.444], [-6.174, 6.736, -11.428], [-2.614, 6.472, -11.126], [2.274, 5.246, -10.339], [-2.408, 4.021, -10.027], [-6.515, 4.326, -10.04], [2.262, 8.082, -9.928], [-2.108, 8.841, -9.938], [0.084, 4.329, -8.658], [-4.379, 8.696, -8.507], [0.044, 8.52, -8.429], [-4.376, 4.274, -8.279], [4.293, 8.595, -8.255], [0.001, 10.703, -6.869], [-4.327, 6.525, -6.909], [-4.286, 10.742, -6.801], [-0.005, 2.226, -6.922], [-0.03, 6.389, -6.866], [2.16, 6.478, -5.344], [-2.16, 2.16, -5.344], [-2.16, 6.478, -5.344], [-2.16, 10.797, -5.344], [-6.478, 6.478, -5.344], [2.16, 8.638, -3.818], [-2.16, 4.319, -3.818], [-2.16, 8.638, -3.818], [-6.478, 4.319, -3.818], [2.16, 4.319, -3.818], [-4.319, 8.638, -2.29], [0.0, 0.0, -2.29], [0.0, 4.319, -2.29], [0.0, 8.638, -2.29], [-4.319, 4.319, -2.29], [-4.319, 10.797, -0.764], [0.0, 2.16, -0.764], [0.0, 6.478, -0.764], [-4.319, 2.16, -0.764], [-4.319, 6.478, -0.764], [-2.16, 6.478, 0.764], [-2.16, 10.797, 0.764], [-6.478, 6.478, 0.764], [2.16, 6.478, 0.764], [-2.16, 2.16, 0.764], [-2.16, 8.638, 2.29], [-6.478, 4.319, 2.29], [2.16, 4.319, 2.29], [2.16, 8.638, 2.29], [-2.16, 4.319, 2.29], [0.0, 4.319, 3.818], [0.0, 8.638, 3.818], [-4.319, 4.319, 3.818], [-4.319, 8.638, 3.818], [4.319, 8.638, 3.818], [0.0, 6.478, 5.344], [-4.319, 2.16, 5.344], [-4.319, 6.478, 5.344], [-4.319, 10.797, 5.344], [0.0, 2.16, 5.344], [-6.481, 6.444, 6.808], [2.331, 6.395, 6.998], [-2.177, 2.402, 6.906], [-2.245, 6.474, 6.828], [-2.145, 10.551, 6.89], [0.928, 3.688, 8.57], [-6.123, 4.169, 8.305], [2.202, 8.833, 8.341], [-2.225, 8.476, 8.594], [0.022, 6.187, 8.707], [-2.206, 4.496, 8.785], [-5.532, 9.448, 9.754], [-4.06, 12.485, 9.688], [-6.42, 6.361, 9.993], [0.072, 8.961, 10.02], [-1.297, 2.126, 10.165], [-4.466, 3.452, 10.334], [-2.943, 8.394, 11.342], [-2.19, 4.948, 11.618], [0.776, 6.161, 11.586], [-4.724, 6.167, 12.037], [-4.877, 11.087, 12.075], [0.1, 3.354, 12.157], [-2.242, 11.197, 12.352], [2.564, 9.088, 12.408], [-7.536, 5.19, 12.546], [0.18, 10.188, 12.649], [-6.062, 8.28, 13.199], [-1.274, 7.399, 13.472], [-2.981, 3.698, 14.028], [-3.618, 6.436, 14.491], [1.362, 7.616, 14.412], [-0.395, 4.902, 14.485], [-5.134, 10.418, 14.538], [-2.625, 9.559, 14.526], [-1.11, 1.844, 14.632], [-5.595, 3.934, 14.668], [-5.63, 9.158, 16.643], [-1.234, 7.216, 16.463], [-7.002, 6.391, 16.337], [-2.698, 4.247, 16.652], [-4.101, 12.204, 16.32], [0.202, 10.127, 16.294], [0.157, 4.604, 17.728], [-4.121, 6.763, 17.747], [-1.227, 1.667, 17.788], [-5.614, 3.913, 17.749], [1.637, 7.532, 17.609], [-2.68, 9.667, 17.736], [-6.332, 7.81, 19.438], [-1.955, 5.739, 19.54], [-7.796, 4.938, 19.377], [-3.397, 2.746, 19.325], [-4.903, 10.797, 19.302], [-0.446, 8.576, 19.315], [-0.605, 3.124, 20.727], [-4.816, 5.372, 20.597], [2.344, 8.976, 21.098], [-1.966, 11.072, 20.509], [0.954, 6.129, 20.684], [-3.478, 8.171, 20.654]]}}, {"contact_face": "(0001)", "contact_strains_percent": [2.0, -4.7], "area_angstrom2": 111.9, "formula": "As55In48Sc72", "electron_barrier_eV": -0.57, "hole_barrier_eV": 0.82, "interface_energy_J_per_m2": -2.38, "rough_electron_barriers_at_the_semiconductors_upper_and_lower_faces_from_the_field_in_its_middle_eV": [-0.27, -0.87], "depth_of_the_deepest_atom_whose_bonding_differs_from_the_bulks_angstrom": 4.7, "k_mesh": [4, 2, 1], "largest_force_eV_per_angstrom": 0.117, "relaxation_settled": true, "thickest_mixed_layer_angstrom": 4.8, "contact_atoms": 72, "contact_atoms_over_3.6_angstrom_from_the_semiconductors": 24, "structure_from_the_learned_potential": {"lattice_angstrom": [[4.319, 8.638, 0.0], [-8.638, 8.638, 0.0], [2.93, -4.103, 40.06]], "species": ["Sc", "Sc", "Sc", "Sc", "Sc", "Sc", "Sc", "Sc", "Sc", "Sc", "Sc", "Sc", "As", "As", "As", "As", "In", "As", "Sc", "Sc", "Sc", "As", "Sc", "Sc", "Sc", "Sc", "Sc", "As", "Sc", "In", "Sc", "In", "In", "In", "Sc", "As", "As", "As", "In", "As", "Sc", "As", "In", "In", "In", "In", "In", "In", "As", "As", "As", "As", "As", "As", "In", "In", "In", "In", "In", "In", "As", "As", "As", "As", "As", "As", "In", "In", "In", "In", "In", "In", "As", "As", "As", "As", "As", "As", "In", "In", "In", "In", "In", "In", "As", "As", "As", "As", "As", "As", "In", "In", "In", "In", "In", "In", "As", "As", "As", "As", "As", "As", "In", "In", "In", "In", "In", "In", "As", "As", "As", "As", "As", "As", "In", "Sc", "Sc", "In", "Sc", "In", "Sc", "In", "In", "Sc", "In", "As", "Sc", "Sc", "Sc", "Sc", "Sc", "Sc", "Sc", "As", "As", "As", "As", "As", "As", "Sc", "Sc", "Sc", "Sc", "Sc", "Sc", "Sc", "Sc", "Sc", "Sc", "Sc", "Sc", "Sc", "Sc", "Sc", "Sc", "Sc", "Sc", "Sc", "Sc", "Sc", "Sc", "Sc", "Sc", "Sc", "Sc", "Sc", "Sc", "Sc", "Sc", "Sc", "Sc", "Sc", "Sc", "Sc", "Sc"], "cartesian_positions_angstrom": [[-0.77, 3.819, -16.633], [2.19, 9.622, -16.642], [-3.054, 12.452, -16.636], [0.681, 6.652, -16.616], [0.073, 12.15, -16.486], [-4.716, 15.53, -16.497], [-1.125, 9.226, -16.477], [-7.556, 9.696, -16.413], [-5.796, 6.566, -16.199], [-6.162, 12.683, -16.149], [-4.328, 9.473, -15.96], [-2.606, 6.411, -15.906], [-2.22, 10.861, -14.706], [-2.529, 3.838, -14.485], [3.545, 8.821, -14.432], [-6.161, 10.686, -14.338], [-3.656, 14.105, -14.255], [-0.47, 7.526, -14.247], [0.93, 9.9, -13.858], [2.03, 6.491, -13.815], [-0.064, 2.718, -13.705], [-4.337, 6.869, -13.674], [-6.765, 8.204, -13.485], [-0.959, 12.824, -13.257], [-2.472, 8.844, -12.99], [-4.209, 11.686, -12.889], [-1.89, 5.707, -12.637], [-0.512, 10.477, -11.729], [3.448, 8.669, -11.751], [-4.85, 14.449, -11.517], [0.457, 7.93, -11.469], [-2.032, 2.616, -11.303], [0.639, 4.724, -11.405], [-4.869, 9.56, -11.078], [-4.889, 6.552, -10.901], [-7.153, 7.967, -10.757], [-5.778, 12.072, -10.53], [-2.223, 13.122, -10.357], [-2.091, 7.535, -10.208], [-2.685, 4.89, -10.089], [-2.243, 10.556, -9.798], [2.069, 9.038, -9.58], [-0.082, 4.405, -8.649], [-4.296, 13.014, -8.505], [-4.299, 8.561, -8.418], [-8.57, 8.656, -8.407], [-0.303, 12.938, -8.415], [-0.167, 8.512, -8.246], [0.051, 2.247, -6.977], [0.002, 6.362, -6.826], [-0.075, 10.794, -6.928], [-4.378, 6.439, -6.88], [-4.214, 10.788, -6.976], [-4.313, 15.106, -6.934], [-6.478, 6.478, -5.344], [-6.478, 10.797, -5.344], [2.16, 6.478, -5.344], [-2.16, 2.16, -5.344], [-2.16, 6.478, -5.344], [-2.16, 10.797, -5.344], [-6.478, 8.638, -3.818], [-6.478, 12.957, -3.818], [2.16, 8.638, -3.818], [-2.16, 4.319, -3.818], [-2.16, 8.638, -3.818], [-2.16, 12.957, -3.818], [0.0, 12.957, -2.29], [-4.319, 8.638, -2.29], [-4.319, 12.957, -2.29], [-4.319, 17.276, -2.29], [0.0, 4.319, -2.29], [0.0, 8.638, -2.29], [-4.319, 6.478, -0.764], [-4.319, 10.797, -0.764], [-4.319, 15.116, -0.764], [0.0, 2.16, -0.764], [0.0, 6.478, -0.764], [0.0, 10.797, -0.764], [-2.16, 2.16, 0.764], [-2.16, 6.478, 0.764], [-2.16, 10.797, 0.764], [-2.16, 15.116, 0.764], [-6.478, 10.797, 0.764], [2.16, 6.478, 0.764], [-2.16, 4.319, 2.29], [-2.16, 8.638, 2.29], [-2.16, 12.957, 2.29], [-6.478, 8.638, 2.29], [-6.478, 12.957, 2.29], [2.16, 8.638, 2.29], [-4.319, 17.276, 3.818], [0.0, 4.319, 3.818], [0.0, 8.638, 3.818], [0.0, 12.957, 3.818], [-4.319, 8.638, 3.818], [-4.319, 12.957, 3.818], [0.0, 2.16, 5.344], [0.0, 6.478, 5.344], [0.0, 10.797, 5.344], [-4.319, 6.478, 5.344], [-4.319, 10.797, 5.344], [-4.319, 15.116, 5.344], [-2.154, 15.236, 6.74], [-6.505, 10.798, 6.806], [2.163, 6.563, 6.785], [2.138, 11.256, 7.1], [-2.205, 6.226, 7.112], [-2.145, 10.825, 6.758], [-1.917, 13.01, 8.29], [2.35, 4.325, 8.364], [2.13, 8.611, 8.631], [-2.034, 9.381, 8.954], [-6.469, 8.674, 8.536], [-0.789, 4.602, 10.32], [-4.5, 10.098, 10.03], [-5.604, 6.412, 9.764], [1.514, 6.253, 9.95], [-4.119, 13.449, 9.91], [-2.136, 7.009, 10.066], [-4.323, 16.427, 10.177], [2.914, 10.484, 10.652], [-3.414, 4.294, 10.784], [1.625, 3.324, 11.11], [-1.72, 11.51, 10.642], [0.186, 8.706, 11.096], [-4.326, 7.787, 11.614], [-6.772, 9.11, 12.165], [-0.257, 5.626, 12.823], [-4.38, 13.092, 12.861], [-5.257, 5.697, 13.017], [2.67, 7.733, 12.972], [-2.955, 9.388, 13.153], [0.677, 10.868, 13.096], [-0.982, 1.647, 13.504], [-2.785, 4.811, 13.661], [-1.868, 11.83, 13.498], [-3.387, 15.596, 13.686], [-5.359, 10.675, 13.884], [-0.29, 8.17, 13.97], [-7.988, 9.219, 15.434], [-2.815, 6.683, 15.538], [-1.253, 3.557, 15.5], [1.962, 3.657, 15.534], [-0.121, 12.48, 15.732], [1.725, 9.295, 15.718], [-3.478, 12.034, 15.727], [-5.081, 14.961, 15.778], [-1.416, 9.595, 15.919], [-4.734, 9.17, 15.964], [0.421, 6.434, 15.912], [-6.28, 6.422, 15.977], [-4.992, 11.211, 18.399], [-3.093, 8.378, 18.41], [-1.362, 5.435, 18.343], [0.377, 2.537, 18.231], [-6.47, 8.354, 18.387], [-4.508, 5.577, 18.399], [1.495, 11.234, 18.326], [3.296, 8.302, 18.298], [-3.518, 14.059, 18.416], [-1.711, 11.35, 18.424], [0.109, 8.339, 18.462], [1.886, 5.379, 18.402], [-4.777, 9.286, 20.974], [-2.861, 6.533, 21.151], [-1.15, 3.599, 21.26], [0.528, 0.656, 21.035], [-1.892, 15.078, 20.955], [-0.051, 12.282, 21.045], [1.66, 9.379, 21.033], [3.429, 6.388, 20.968], [-3.389, 12.23, 20.956], [-1.591, 9.444, 20.977], [0.265, 6.423, 21.006], [1.987, 3.439, 20.961]]}, "structure_relaxed_in_r2scan": {"lattice_angstrom": [[4.319, 8.638, 0.0], [-8.638, 8.638, 0.0], [2.774, -4.157, 40.021]], "species": ["Sc", "Sc", "Sc", "Sc", "Sc", "Sc", "Sc", "Sc", "Sc", "Sc", "Sc", "Sc", "As", "As", "As", "As", "In", "As", "Sc", "Sc", "Sc", "As", "Sc", "Sc", "Sc", "Sc", "Sc", "As", "Sc", "In", "Sc", "In", "In", "In", "Sc", "As", "As", "As", "In", "As", "Sc", "As", "In", "In", "In", "In", "In", "In", "As", "As", "As", "As", "As", "As", "In", "In", "In", "In", "In", "In", "As", "As", "As", "As", "As", "As", "In", "In", "In", "In", "In", "In", "As", "As", "As", "As", "As", "As", "In", "In", "In", "In", "In", "In", "As", "As", "As", "As", "As", "As", "In", "In", "In", "In", "In", "In", "As", "As", "As", "As", "As", "As", "In", "In", "In", "In", "In", "In", "As", "As", "As", "As", "As", "As", "In", "Sc", "Sc", "In", "Sc", "In", "Sc", "In", "In", "Sc", "In", "As", "Sc", "Sc", "Sc", "Sc", "Sc", "Sc", "Sc", "As", "As", "As", "As", "As", "As", "Sc", "Sc", "Sc", "Sc", "Sc", "Sc", "Sc", "Sc", "Sc", "Sc", "Sc", "Sc", "Sc", "Sc", "Sc", "Sc", "Sc", "Sc", "Sc", "Sc", "Sc", "Sc", "Sc", "Sc", "Sc", "Sc", "Sc", "Sc", "Sc", "Sc", "Sc", "Sc", "Sc", "Sc", "Sc", "Sc"], "cartesian_positions_angstrom": [[-0.713, 3.853, -16.64], [2.233, 9.654, -16.671], [-3.029, 12.492, -16.65], [0.725, 6.697, -16.637], [0.064, 12.134, -16.538], [-4.702, 15.522, -16.491], [-1.171, 9.19, -16.498], [-7.506, 9.73, -16.466], [-5.796, 6.605, -16.207], [-6.128, 12.721, -16.14], [-4.34, 9.48, -15.924], [-2.629, 6.385, -15.864], [-2.215, 10.864, -14.722], [-2.528, 3.801, -14.527], [3.589, 8.816, -14.444], [-6.192, 10.725, -14.319], [-3.6, 14.148, -14.211], [-0.512, 7.49, -14.236], [0.962, 9.834, -13.886], [1.979, 6.484, -13.818], [-0.091, 2.718, -13.717], [-4.332, 6.837, -13.605], [-6.707, 8.258, -13.454], [-0.926, 12.827, -13.313], [-2.483, 8.848, -13.013], [-4.202, 11.692, -12.936], [-1.904, 5.648, -12.63], [-0.497, 10.486, -11.786], [3.433, 8.656, -11.76], [-4.796, 14.442, -11.541], [0.477, 7.932, -11.443], [-1.999, 2.647, -11.33], [0.643, 4.754, -11.386], [-4.889, 9.582, -11.095], [-4.877, 6.605, -10.803], [-7.193, 7.956, -10.76], [-5.787, 12.082, -10.601], [-2.205, 13.104, -10.288], [-2.06, 7.495, -10.184], [-2.678, 4.887, -10.029], [-2.226, 10.462, -9.888], [2.096, 9.12, -9.567], [-0.091, 4.399, -8.648], [-4.318, 12.984, -8.539], [-4.264, 8.569, -8.404], [-8.575, 8.622, -8.424], [-0.308, 12.929, -8.38], [-0.16, 8.571, -8.284], [0.049, 2.217, -6.959], [-0.002, 6.404, -6.835], [-0.048, 10.798, -6.875], [-4.378, 6.447, -6.857], [-4.235, 10.795, -6.953], [-4.323, 15.079, -6.923], [-6.478, 6.478, -5.344], [-6.478, 10.797, -5.344], [2.16, 6.478, -5.344], [-2.16, 2.16, -5.344], [-2.16, 6.478, -5.344], [-2.16, 10.797, -5.344], [-6.478, 8.638, -3.818], [-6.478, 12.957, -3.818], [2.16, 8.638, -3.818], [-2.16, 4.319, -3.818], [-2.16, 8.638, -3.818], [-2.16, 12.957, -3.818], [0.0, 12.957, -2.29], [-4.319, 8.638, -2.29], [-4.319, 12.957, -2.29], [-4.319, 17.276, -2.29], [0.0, 4.319, -2.29], [0.0, 8.638, -2.29], [-4.319, 6.478, -0.764], [-4.319, 10.797, -0.764], [-4.319, 15.116, -0.764], [0.0, 2.16, -0.764], [0.0, 6.478, -0.764], [0.0, 10.797, -0.764], [-2.16, 2.16, 0.764], [-2.16, 6.478, 0.764], [-2.16, 10.797, 0.764], [-2.16, 15.116, 0.764], [-6.478, 10.797, 0.764], [2.16, 6.478, 0.764], [-2.16, 4.319, 2.29], [-2.16, 8.638, 2.29], [-2.16, 12.957, 2.29], [-6.478, 8.638, 2.29], [-6.478, 12.957, 2.29], [2.16, 8.638, 2.29], [-4.319, 17.276, 3.818], [0.0, 4.319, 3.818], [0.0, 8.638, 3.818], [0.0, 12.957, 3.818], [-4.319, 8.638, 3.818], [-4.319, 12.957, 3.818], [0.0, 2.16, 5.344], [0.0, 6.478, 5.344], [0.0, 10.797, 5.344], [-4.319, 6.478, 5.344], [-4.319, 10.797, 5.344], [-4.319, 15.116, 5.344], [-2.152, 15.237, 6.754], [-6.501, 10.78, 6.821], [2.16, 6.524, 6.807], [2.136, 11.203, 7.194], [-2.208, 6.289, 7.168], [-2.145, 10.803, 6.755], [-1.873, 13.005, 8.246], [2.387, 4.287, 8.392], [2.123, 8.518, 8.635], [-2.081, 9.368, 8.928], [-6.443, 8.662, 8.542], [-0.789, 4.648, 10.348], [-4.505, 10.088, 10.058], [-5.556, 6.371, 9.773], [1.549, 6.205, 9.987], [-4.042, 13.482, 9.894], [-2.154, 7.035, 10.124], [-4.295, 16.458, 10.191], [2.874, 10.466, 10.555], [-3.423, 4.316, 10.744], [1.56, 3.3, 11.105], [-1.696, 11.484, 10.586], [0.199, 8.68, 11.138], [-4.337, 7.785, 11.613], [-6.724, 9.143, 12.226], [-0.163, 5.642, 12.881], [-4.49, 13.19, 12.832], [-5.254, 5.723, 13.059], [2.671, 7.83, 13.009], [-2.944, 9.391, 13.158], [0.756, 10.886, 13.051], [-0.867, 1.749, 13.465], [-2.763, 4.852, 13.625], [-1.822, 11.834, 13.459], [-3.389, 15.631, 13.703], [-5.296, 10.738, 13.889], [-0.138, 8.245, 13.983], [-7.97, 9.205, 15.459], [-2.722, 6.712, 15.517], [-1.215, 3.647, 15.508], [1.934, 3.705, 15.496], [-0.063, 12.519, 15.751], [1.798, 9.412, 15.751], [-3.45, 12.071, 15.688], [-5.061, 14.962, 15.787], [-1.39, 9.627, 15.924], [-4.685, 9.153, 15.925], [0.488, 6.506, 15.964], [-6.246, 6.445, 16.012], [-5.046, 11.158, 18.376], [-3.147, 8.368, 18.41], [-1.402, 5.414, 18.342], [0.242, 2.477, 18.208], [-6.561, 8.357, 18.398], [-4.537, 5.588, 18.478], [1.416, 11.237, 18.38], [3.197, 8.22, 18.305], [-3.584, 14.044, 18.394], [-1.772, 11.373, 18.382], [0.036, 8.35, 18.485], [1.822, 5.278, 18.382], [-4.799, 9.236, 20.938], [-2.892, 6.55, 21.148], [-1.185, 3.609, 21.327], [0.429, 0.605, 21.004], [-1.954, 15.057, 20.888], [-0.099, 12.285, 21.016], [1.599, 9.395, 20.994], [3.353, 6.324, 20.883], [-3.452, 12.196, 20.889], [-1.629, 9.468, 20.897], [0.228, 6.43, 20.942], [1.917, 3.365, 20.885]]}}], "notes_on_the_results": {"notes": ["in cells 1, 2, 3 and 4 the two interfaces together are rich in the semiconductor's anions, as the search could choose among a face's endings and add atoms; a real contact with fewer to draw on could have another barrier", "at electron barriers under 0.11 eV the Fermi level is inside r²SCAN's own conduction band, whose electrons may hold the barrier up", "in all of its cells the two crystals have mixed, so the interface isn't abrupt: the barrier there is that of the mixed layer found, and not of the contact's own crystal and face, and the interface energy includes the heat of that reaction, as far as this thin cell and short search let it go", "the search could add or remove atoms at the chemical potentials given, as if from a reservoir, and the interface energy includes what that gained; had the two crystals been their only source, with pure elements left over, the same cells would give −2.44 J/m², or less if those elements reacted in turn"]}, "run_times": ["structure search with the learned potential PET-MAD, 4 runs (83 to 175 atoms): 502 to 1,028 s each on 16 vCPUs (AMD EPYC, Intel Xeon).", "r²SCAN relaxation in our DFT code, 3 runs (83 to 149 atoms): 66 to 531 s each on 16 vCPUs (AMD EPYC).", "r²SCAN single point in our DFT code (149 atoms): 498 s on 60 vCPUs (Intel Xeon).", "r²SCAN single point in our DFT code (83 atoms): 141 s on 16 vCPUs (AMD EPYC).", "r²SCAN single point in our DFT code, 2 runs (146 to 175 atoms): 309 to 331 s each on 60 vCPUs (Intel Xeon).", "r²SCAN relaxation in our DFT code (175 atoms): 964 s on 60 vCPUs (Intel Xeon)."]}